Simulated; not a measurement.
{"material": "amorphous BScO₃ on 4H-SiC", "family": "amorphous insulators on GaN and silicon carbide", "design": {"channel": "4H-SiC", "host": "Sc", "guest": "B", "share": 0.5, "nitrogen": 0}, "what": "one cell of amorphous BScO₃", "formula": "Sc24B24O72", "method": "Quenched from the melt with the learned potential PET-MAD, which also gave the vibrations, and relaxed with its cell in r²SCAN (our DFT code). The gap with vibrations is from one snapshot, so its difference from the gap at rest is noisy. A gap is at Γ. It passes over one filled level for every 20 anions, and up to as many empty ones that are spread over fewer than ten atoms. The optical permittivity is from r²SCAN in VASP.", "check_against_measurements": {"summary": "Barriers for holes were compared with 18 photoemission values from three groups, mostly of simple oxides on GaN. A change of insulator within one group's values was 0.63 eV off, against 1.03 eV for predicting no change, but among the metal oxides alone it was hardly better than predicting no change. Barriers for electrons failed the same check (1.6 eV off, no better than no change), and oxynitrides, the interface's own dipole and the other properties are unchecked.", "properties": {"barrier for holes": {"bar": "missed, with an error in a change of 0.63 eV, where 0.5 was allowed and predicting no change gives 1.03", "least_change_taken_as_resolved": "0.65 eV"}}, "failed": {"barrier for electrons": "an error in a change of 1.63 eV, against a bar of 0.50 and 1.60 for predicting no change"}}, "known_limit": "Against 12 measured cases on GaN and SiC, ten of this method's conduction edges were within about 0.8 eV, as often high as low. MgO's was about 3 eV too low, and that of an oxide of Al and Ti 1.5 eV too high. So a change in the barrier for electrons between insulators was no better than predicting none.", "caveats": ["By our own rule, a cell is partly crystallised if its cations' strongest Bragg peak is over half a perfect crystal's. Glassy ones have 0.15 to 0.4 of it, and some lie between.", "The hybrid's gaps of these glasses can miss those of real films by about 2 eV either way. Silica's is 9.9 eV against a measured 8.9 (Afanas'ev and Stesmans, 2000), and MgO's barriers on GaN are 2.3 eV for holes and 0.1 for electrons, against a measured 1.2 and 2.8 (Supardan and colleagues, 2019)."], "quench_ps": 13.8, "partly_crystallised": false, "density_g_cm3": 2.577, "optical_permittivity_zz": 2.91, "gap_ev": {"r2scan": 4.871, "hse06": 6.057, "dielectric_dependent_pbe0": 7.796, "dielectric_dependent_pbe0_with_vibrations": 7.58}, "cations": {"B": {"anions_around": 3.0, "median_bond_angstrom": 1.374}, "Sc": {"anions_around": 5.792, "median_bond_angstrom": 2.106}}, "largest_force_left_ev_angstrom": 0.053, "structure_from_learned_potential": {"lattice_angstrom": [[11.801, 0.0, 0.0], [0.0, 11.801, 0.0], [0.0, 0.0, 11.801]], "sites_fractional": [["B", 0.1808, 0.4728, 0.7935], ["O", 0.0079, 0.3924, 0.9622], ["B", 0.9374, 0.3157, 0.0172], ["O", 0.6982, 0.2057, 0.2644], ["O", 0.3271, 0.9087, 0.0426], ["O", 0.3276, 0.6095, 0.5424], ["O", 0.0789, 0.7859, 0.2941], ["B", 0.4832, 0.0867, 0.2222], ["O", 0.4659, 0.8183, 0.6763], ["B", 0.4691, 0.4128, 0.1602], ["O", 0.517, 0.8905, 0.4965], ["Sc", 0.1615, 0.6519, 0.929], ["O", 0.1892, 0.4581, 0.9119], ["O", 0.9973, 0.212, 0.0426], ["Sc", 0.251, 0.1236, 0.3019], ["O", 0.7629, 0.0133, 0.2892], ["O", 0.5481, 0.3433, 0.1158], ["O", 0.9116, 0.0401, 0.6143], ["O", 0.6265, 0.0202, 0.8823], ["O", 0.2399, 0.4214, 0.452], ["O", 0.5933, 0.7781, 0.0998], ["O", 0.1651, 0.6098, 0.1023], ["O", 0.978, 0.052, 0.4158], ["O", 0.9882, 0.2063, 0.5337], ["O", 0.6152, 0.729, 0.572], ["B", 0.9623, 0.0938, 0.5216], ["Sc", 0.2941, 0.8818, 0.7359], ["O", 0.7712, 0.0558, 0.0195], ["B", 0.0683, 0.8595, 0.2047], ["B", 0.7079, 0.7398, 0.081], ["Sc", 0.8298, 0.8807, 0.614], ["Sc", 0.3736, 0.5255, 0.3946], ["Sc", 0.9238, 0.0508, 0.0848], ["O", 0.0068, 0.6827, 0.934], ["O", 0.5436, 0.5848, 0.3679], ["O", 0.4206, 0.7742, 0.2086], ["Sc", 0.3338, 0.6362, 0.1378], ["Sc", 0.1024, 0.5992, 0.2563], ["O", 0.4252, 0.9302, 0.8568], ["O", 0.8111, 0.0854, 0.8229], ["O", 0.6673, 0.4345, 0.2999], ["B", 0.4563, 0.2768, 0.3149], ["B", 0.1627, 0.3691, 0.3828], ["O", 0.7691, 0.4734, 0.6481], ["Sc", 0.6455, 0.0025, 0.4295], ["O", 0.7343, 0.1356, 0.4838], ["O", 0.4107, 0.1852, 0.2494], ["O", 0.5172, 0.2653, 0.407], ["Sc", 0.9785, 0.0151, 0.794], ["O", 0.1413, 0.1432, 0.1641], ["B", 0.5323, 0.8071, 0.5811], ["O", 0.4228, 0.3835, 0.2727], ["O", 0.3084, 0.0466, 0.45], ["O", 0.8894, 0.1585, 0.2311], ["B", 0.7371, 0.0546, 0.9093], ["B", 0.5355, 0.7818, 0.2043], ["Sc", 0.6882, 0.2891, 0.4339], ["Sc", 0.936, 0.5017, 0.4265], ["B", 0.3058, 0.0702, 0.5637], ["B", 0.8373, 0.6582, 0.2313], ["O", 0.3046, 0.7834, 0.4385], ["O", 0.1681, 0.3894, 0.7169], ["Sc", 0.4109, 0.889, 0.3583], ["B", 0.1544, 0.0987, 0.6946], ["B", 0.2969, 0.721, 0.5365], ["O", 0.4335, 0.5095, 0.1162], ["O", 0.6774, 0.9887, 0.6464], ["O", 0.5863, 0.811, 0.3016], ["O", 0.0822, 0.621, 0.4546], ["O", 0.0742, 0.1633, 0.7494], ["O", 0.3773, 0.0246, 0.644], ["O", 0.2716, 0.5938, 0.2934], ["O", 0.1725, 0.31, 0.0484], ["O", 0.9204, 0.5797, 0.252], ["O", 0.2235, 0.7694, 0.6153], ["O", 0.2174, 0.8273, 0.8804], ["O", 0.9708, 0.9195, 0.1935], ["O", 0.1541, 0.8704, 0.1262], ["Sc", 0.1077, 0.7828, 0.4696], ["Sc", 0.8889, 0.8992, 0.3541], ["O", 0.5011, 0.0597, 0.1147], ["Sc", 0.0179, 0.3101, 0.6684], ["Sc", 0.5251, 0.9751, 0.7272], ["Sc", 0.1642, 0.5247, 0.5829], ["O", 0.1819, 0.5818, 0.7587], ["O", 0.983, 0.9644, 0.9524], ["Sc", 0.5172, 0.9447, 0.9965], ["Sc", 0.9774, 0.237, 0.3594], ["O", 0.2925, 0.9684, 0.236], ["O", 0.0749, 0.424, 0.3261], ["O", 0.3349, 0.7141, 0.9847], ["O", 0.2193, 0.1397, 0.6073], ["O", 0.7888, 0.591, 0.4842], ["O", 0.0154, 0.444, 0.5649], ["O", 0.8581, 0.3486, 0.4019], ["O", 0.7519, 0.8753, 0.4597], ["O", 0.152, 0.9858, 0.7233], ["B", 0.6149, 0.4965, 0.3794], ["B", 0.7661, 0.3576, 0.6693], ["O", 0.5149, 0.0274, 0.3152], ["O", 0.8323, 0.3331, 0.0484], ["Sc", 0.7047, 0.3415, 0.1606], ["O", 0.8231, 0.7463, 0.3049], ["B", 0.7299, 0.5138, 0.5471], ["O", 0.7606, 0.7891, 0.9956], ["B", 0.2591, 0.9182, 0.1375], ["B", 0.2976, 0.8204, 0.9632], ["Sc", 0.7626, 0.1379, 0.6563], ["B", 0.1094, 0.2195, 0.088], ["O", 0.9604, 0.8398, 0.507], ["O", 0.9028, 0.8601, 0.762], ["O", 0.6383, 0.4609, 0.494], ["O", 0.8551, 0.3031, 0.7192], ["O", 0.7559, 0.6519, 0.1449], ["B", 0.7814, 0.1237, 0.2622], ["Sc", 0.6798, 0.724, 0.4152], ["O", 0.1608, 0.2527, 0.3695], ["Sc", 0.9108, 0.8078, 0.9224], ["B", 0.123, 0.3854, 0.9752], ["O", 0.682, 0.29, 0.6273]]}, "structure_after_r2scan": {"lattice_angstrom": [[11.36, 0.041, -0.246], [0.041, 12.045, -0.255], [-0.246, -0.255, 11.738]], "sites_fractional": [["B", 0.1905, 0.47, 0.7962], ["O", 0.0099, 0.3971, 0.9624], ["B", 0.9342, 0.3259, 0.0144], ["O", 0.6862, 0.2023, 0.2653], ["O", 0.3298, 0.8906, 0.0442], ["O", 0.3409, 0.6084, 0.5388], ["O", 0.07, 0.7766, 0.292], ["B", 0.4835, 0.0734, 0.2336], ["O", 0.5018, 0.8274, 0.6902], ["B", 0.4594, 0.3949, 0.1495], ["O", 0.5298, 0.8397, 0.4902], ["Sc", 0.1395, 0.6518, 0.9274], ["O", 0.1978, 0.4524, 0.9136], ["O", 0.9926, 0.2238, 0.0404], ["Sc", 0.2444, 0.1131, 0.302], ["O", 0.76, 0.0166, 0.2888], ["O", 0.5395, 0.3244, 0.1048], ["O", 0.9124, 0.0362, 0.6172], ["O", 0.6337, 0.0327, 0.8841], ["O", 0.2469, 0.4185, 0.4477], ["O", 0.5687, 0.7568, 0.0901], ["O", 0.1472, 0.5966, 0.0952], ["O", 0.9848, 0.0462, 0.4213], ["O", 0.9831, 0.2005, 0.5444], ["O", 0.6783, 0.76, 0.6018], ["B", 0.9628, 0.0874, 0.5275], ["Sc", 0.2973, 0.8828, 0.7433], ["O", 0.7843, 0.0796, 0.0234], ["B", 0.0674, 0.8476, 0.2034], ["B", 0.6916, 0.752, 0.0727], ["Sc", 0.8287, 0.87, 0.6125], ["Sc", 0.3779, 0.5181, 0.3901], ["Sc", 0.9451, 0.0632, 0.0956], ["O", 0.9839, 0.7027, 0.9344], ["O", 0.5496, 0.5948, 0.3597], ["O", 0.4035, 0.7552, 0.2124], ["Sc", 0.3238, 0.6164, 0.131], ["Sc", 0.0931, 0.5891, 0.25], ["O", 0.4292, 0.9363, 0.8615], ["O", 0.8158, 0.106, 0.8246], ["O", 0.6618, 0.4339, 0.291], ["B", 0.4482, 0.2705, 0.3097], ["B", 0.1632, 0.3666, 0.3771], ["O", 0.778, 0.4845, 0.6431], ["Sc", 0.6499, 0.0197, 0.4405], ["O", 0.7494, 0.1509, 0.48], ["O", 0.4067, 0.1728, 0.2473], ["O", 0.5064, 0.2696, 0.4088], ["Sc", 0.9806, 0.0216, 0.8009], ["O", 0.1376, 0.1392, 0.1502], ["B", 0.5673, 0.8075, 0.5982], ["O", 0.4144, 0.3711, 0.2611], ["O", 0.2918, 0.0429, 0.4515], ["O", 0.8859, 0.1626, 0.2373], ["B", 0.7461, 0.0752, 0.9123], ["B", 0.5202, 0.7706, 0.1965], ["Sc", 0.6831, 0.2964, 0.4338], ["Sc", 0.9361, 0.503, 0.4254], ["B", 0.2983, 0.0645, 0.5661], ["B", 0.8307, 0.6648, 0.2236], ["O", 0.3004, 0.7761, 0.4374], ["O", 0.1928, 0.3887, 0.714], ["Sc", 0.4116, 0.8727, 0.3566], ["B", 0.158, 0.1028, 0.708], ["B", 0.3058, 0.7171, 0.5356], ["O", 0.4239, 0.4899, 0.1064], ["O", 0.6594, 0.0224, 0.6286], ["O", 0.5818, 0.8152, 0.2865], ["O", 0.0824, 0.6143, 0.4573], ["O", 0.0794, 0.1704, 0.7634], ["O", 0.3759, 0.0119, 0.6391], ["O", 0.2682, 0.5814, 0.2886], ["O", 0.1802, 0.3093, 0.0489], ["O", 0.908, 0.5802, 0.2481], ["O", 0.2349, 0.7642, 0.6185], ["O", 0.2154, 0.8182, 0.8745], ["O", 0.9759, 0.9208, 0.1937], ["O", 0.1549, 0.8436, 0.1253], ["Sc", 0.1096, 0.7738, 0.4689], ["Sc", 0.8895, 0.9009, 0.3518], ["O", 0.5133, 0.0359, 0.1312], ["Sc", 0.033, 0.3111, 0.6709], ["Sc", 0.5298, 0.9898, 0.7351], ["Sc", 0.1748, 0.5211, 0.5831], ["O", 0.1731, 0.5764, 0.7642], ["O", 0.9882, 0.9724, 0.9588], ["Sc", 0.5415, 0.939, 0.9962], ["Sc", 0.9715, 0.2367, 0.3748], ["O", 0.288, 0.9587, 0.2355], ["O", 0.0718, 0.421, 0.3199], ["O", 0.3201, 0.6978, 0.9841], ["O", 0.2187, 0.1385, 0.6178], ["O", 0.7876, 0.5959, 0.4792], ["O", 0.0268, 0.4344, 0.5584], ["O", 0.8533, 0.3533, 0.4048], ["O", 0.7534, 0.8916, 0.4544], ["O", 0.1567, 0.9929, 0.7356], ["B", 0.6189, 0.5038, 0.3705], ["B", 0.775, 0.3723, 0.6674], ["O", 0.504, 0.0229, 0.3348], ["O", 0.8266, 0.3471, 0.0451], ["Sc", 0.7012, 0.3289, 0.1571], ["O", 0.8129, 0.7475, 0.3043], ["B", 0.7319, 0.5219, 0.5428], ["O", 0.7227, 0.8285, 0.9991], ["B", 0.2598, 0.8998, 0.1364], ["B", 0.2929, 0.8048, 0.9641], ["Sc", 0.77, 0.1542, 0.6553], ["B", 0.111, 0.2239, 0.0825], ["O", 0.9615, 0.8348, 0.5095], ["O", 0.8895, 0.8767, 0.7718], ["O", 0.635, 0.469, 0.487], ["O", 0.8675, 0.3217, 0.7225], ["O", 0.7656, 0.6736, 0.1202], ["B", 0.7747, 0.1233, 0.2629], ["Sc", 0.6739, 0.7391, 0.4166], ["O", 0.1585, 0.2514, 0.3662], ["Sc", 0.8907, 0.8304, 0.9306], ["B", 0.1297, 0.3855, 0.9763], ["O", 0.6866, 0.3045, 0.624]]}, "run_times": ["r²SCAN and HSE06 on the channel's crystal in our DFT code (8 atoms): 8 s on 16 vCPUs (Intel Xeon).", "melt, quench and vibrations of the glass with PET-MAD, 6 runs (120 atoms): 2,685 to 4,186 s each on 4 vCPUs (AMD EPYC).", "r²SCAN relaxation of the glass in our DFT code, 6 runs (120 atoms): 204 to 570 s each on 16 vCPUs (AMD EPYC, Intel Xeon).", "levels of the glass in our DFT code, once with HSE06 and twice with dielectric-dependent PBE0, 6 runs (120 atoms): 371 to 1,030 s each on 16 vCPUs (AMD EPYC, Intel Xeon).", "melt and quench of the insulator on the channel with PET-MAD, 10 runs (290 atoms): 714 to 3,155 s each on 16 vCPUs (AMD EPYC, Intel Xeon).", "r²SCAN relaxation of the stack in our DFT code, 10 runs (386 atoms): 198 to 707 s each on 16 vCPUs (AMD EPYC, Intel Xeon)."]}